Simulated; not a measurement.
{"formula": "K2UHfN4", "space_group": "P2/m", "property": "relaxed structure and formation energy", "method": {"name": "r²SCAN", "program": "dft", "known_error": "On compounds of Pa to Cm in our tests, with or without rVV10, it missed over 50 measured formation enthalpies by 0.07 to 0.08 eV per atom and 147 volumes by 2.2% on average. Its competing phases and elements may have used any of our builds. Put on one zero, their energies agreed within 0.13 meV per atom in nine of ten, but about one magnetic run in fifty ended in another state."}, "notes": ["A learned potential took the relaxation's first steps, and DFT finished it. No distortion of lower symmetry was looked for, except any that an order of spins or orbitals brings, so the crystal may be unstable against one.", "The values with spin–orbit coupling rest on a further run, with no atom moved. All the others leave it out. With Pa to Cm we haven't tested the coupling's effect on the formation energy against measurement, and it can differ much between functionals and between programs.", "The hull is built from a list of measured and predicted phases of these elements, in the same method. Most of those were relaxed by a learned potential and then loosely by DFT, which in a few left the potential's cell as it was.", "In our tests the cohesive energies of 22 transition metals missed by 0.4 eV per atom on average, and a compound carries its elements' errors in proportion.", "In our tests the cohesive energies of Th to Cm missed by up to 1 eV per atom.", "A label such as K1 counts that element's sites, in the structure's order.", "The formation energy is relative to bcc K, α-U, hcp Hf and N₂ molecules.", "Our list of phases has no other structure of this formula, so none was compared.", "In our tests against measurement, r²SCAN bound U₂N₃ too strongly, by 0.12 to 0.15 eV per atom, though it had UN's formation energy right.", "Uranium has no stable isotope, so this crystal is radioactive.", "The gap in r²SCAN is typically 20 to 30% too narrow, by our tests.", "With spin–orbit coupling a gap in r²SCAN is usually too narrow, so it needn't be nearer the real one than the gap without."], "structure": {"cell": {"a": 5.757, "b": 3.447, "c": 6.657, "beta": 106.7}, "sites": [["K", "1a", 0, 0, 0], ["K", "1e", 0.5, 0.5, 0], ["U", "1f", 0, 0.5, 0.5], ["Hf", "1g", 0.5, 0, 0.5], ["N", "2m", 0.2195, 0, 0.6654], ["N", "2n", 0.2695, 0.5, 0.3358]], "relaxed_in": "r²SCAN", "before_relaxation": {"source": "a calculated one from the Alexandria database", "space_group": "P2/m", "cell": {"a": 5.791, "b": 3.461, "c": 6.698, "beta": 106.76}, "sites": [["K", "1a", 0, 0, 0], ["K", "1e", 0.5, 0.5, 0], ["U", "1f", 0, 0.5, 0.5], ["Hf", "1g", 0.5, 0, 0.5], ["N", "2m", 0.2186, 0, 0.664], ["N", "2n", 0.2702, 0.5, 0.3364]]}}, "values": {"formation_energy_eV_per_atom": -1.254, "energy_above_hull_meV_per_atom": 0, "cohesive_energy_eV_per_atom": 5.34, "band_gap_eV": 1.14, "gap_is_direct": false, "least_direct_gap_eV": 1.23, "density_g_per_cm3": 7.23, "volume_Å3_per_atom": 15.81, "magnetic_order": "none", "formation_energy_with_spin_orbit_eV_per_atom": -1.281, "band_gap_with_spin_orbit_eV": 0.88, "least_direct_gap_with_spin_orbit_eV": 1.14, "dimensions_of_bonding": 3, "is_polar": false, "nearest_neighbours_Å": {"U–N": 2.14, "Hf–N": 2.2, "K–N": 2.86}, "neighbours": {"K1": "6 N (2 at 2.86 and 4 at 2.89 Å)", "K2": "6 N at 2.91 Å", "U": "6 N (2 at 2.14 and 4 at 2.23 Å), 4 Hf at 3.35 Å and 2 U at 3.45 Å [UN₆ octahedron, angles 79 to 101°]", "Hf": "6 N (2 at 2.20 and 4 at 2.26 Å), 4 U at 3.35 Å and 2 Hf at 3.45 Å [HfN₆ octahedron, angles 80 to 100°]", "N1": "1 Hf at 2.20 Å, 2 U at 2.23 Å and 3 K (1 at 2.86 and 2 at 2.91 Å)", "N2": "1 U at 2.14 Å, 2 Hf at 2.26 Å and 3 K (2 at 2.89 and 1 at 2.91 Å)"}, "shortest_distances_of_other_pairs_Å": {"K–K": 3.35, "K–U": 3.72, "K–Hf": 3.72}, "lowest_mixture_of_other_formulas": [{"formula": "KUN2", "space_group": "R-3m", "share_of_atoms": 0.5, "formation_energy_eV_per_atom": -1.244, "structure_is_from": "our own calculations"}, {"formula": "KHf2N3", "space_group": "P-3m1", "share_of_atoms": 0.375, "formation_energy_eV_per_atom": -1.611, "structure_is_from": "our own calculations"}, {"formula": "KN2", "space_group": "C2/m", "share_of_atoms": 0.094, "formation_energy_eV_per_atom": -0.21, "structure_is_from": "Alexandria"}, {"formula": "K", "share_of_atoms": 0.031}], "energy_above_that_mixture_meV_per_atom": -8}, "notes_on_the_results": {"notes": ["Through its 6 N, U shares edges with 2 U and 4 Hf. Through its 6 N, Hf shares edges with 4 U and 2 Hf. That count leaves out K.", "The relaxed crystal is itself among the listed phases, one from Alexandria.", "No moments survive from a start with parallel spins.", "The band gap is indirect, from the zone-boundary point k = (0.5, 0.5, −0.5) to the zone-boundary point k = (0.5, 0, −0.5). The least direct gap lies at the zone-boundary point k = (0.5, 0, −0.5). Here k is in the reciprocal axes of the conventional cell."]}, "run_times": {"relaxation_and_ground_state": ["The learned potential PET-OMat, first guess at the structure, which DFT may not use (8 atoms): 8 s on 4 vCPUs (AMD EPYC).", "r²SCAN single point, 3 runs (8 atoms): from 4 s (50 k-points) to 13 s (288 k-points) on 4 vCPUs (AMD EPYC), summing to 28 s.", "r²SCAN relaxation (8 atoms, 72 k-points, 7 steps): 24 s on 4 vCPUs (AMD EPYC).", "r²SCAN single point with band energies, 3 runs (8 atoms, 72 k-points): from 7 s (bands at 157 k-points) to 12 s (bands at 30 k-points) on 4 vCPUs, summing to 27 s.", "r²SCAN+SOC single point with band energies (8 atoms, 50 k-points, bands at 11 k-points): 9 s on 4 vCPUs (AMD EPYC).", "r²SCAN+SOC single point with band energies (8 atoms, 50 k-points, with a search for the band edges over many further k-points): 6 s on 16 vCPUs (AMD EPYC).", "Together these used 8.0 vCPU-minutes."]}}